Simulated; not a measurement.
{"formula": "TlFe2Br6Cl2", "space_group": "P-3", "property": "magnetocrystalline anisotropy and orbital moments", "method": {"name": "r²SCAN with spin–orbit coupling, in the projected form, by second variation", "program": "dft", "known_error": "On insulators with first-row d³ or high-spin d⁵ ions in our tests, it missed the measured anisotropy by up to 0.35 meV per magnetic atom. On eight of those in the DFT code, second variation missed by up to 0.13 meV, which was half of that crystal's measured value, and gave the wrong sign for one with a tiny anisotropy. r²SCAN has no unique form for spins that can tilt. On 60 random magnets with small cells, in the DFT code but with older PAW data and coarser k-meshes, the spin–orbit part in its multicollinear form, which we trust less, differed from the projected form's by a median of 21%, and had the other sign for 6. In the projected form, second variation came within 10% of self-consistent runs for 56 of the 58 of those that had both."}, "notes": ["The anisotropy field is 2K/M, the magnetic hardness is √(K/μ₀M²), and the bound on the energy product is for a coercivity as large as that field.", "With so heavy an element, second variation can be a third off a self-consistent result.", "None of the insulators with first-row d³ or high-spin d⁵ ions that we set against measurement had a measured anisotropy over 0.3 meV per magnetic atom. Where the calculated one was larger, PBE and r²SCAN have differed by as much as a factor of two or three.", "The anisotropy is for 0 K, and includes the dipolar energy. We haven't tested the orbital moments against measurements.", "The remaining notes are on the crystal's structure and ground state.", "In our tests on five chlorides and bromides, the gap in r²SCAN with a U was up to 1.5 eV too narrow.", "r²SCAN+U+rVV10 can choose the wrong magnetic order, or give one to a crystal that really has none."], "structure": {"cell": {"a": 6.777, "c": 9.433}, "sites": [["Tl", "1a", 0, 0, 0], ["Fe", "2d", "1/3", "2/3", 0.2698], ["Br", "6g", -0.0064, 0.3477, 0.1832], ["Cl", "2d", "1/3", "2/3", 0.4968]], "relaxed_in": "r²SCAN+U+rVV10 (U = 2.5 eV on Fe)", "starting_structure": "a calculated one from the Alexandria database"}, "values": {"anisotropy_constant_MJ_per_m3": 0.51, "anisotropy_energy_meV_per_magnetic_atom": 0.6, "easy_axis": "c", "direction_is_clear_of_the_known_error": true, "anisotropy_field_T": 4.6, "magnetic_hardness_parameter": 2.88, "bound_on_the_energy_product_kJ_per_m3": 16, "spin_magnetisation_T": 0.28, "orbital_moments_μB": {"spins along c": {"Fe": 0.073, "Br": 0.005, "Cl": 0.002}, "spins along a": {"Fe": 0.047, "Br": 0.002, "Cl": 0.006}}}, "ground_state": {"method": "r²SCAN+U+rVV10", "program": "dft", "energy_above_hull_meV_per_atom": 107, "magnetic_order": "ferromagnetic"}, "notes_on_the_results": {"notes": ["Spin–orbit coupling is added to the collinear state by second variation. In r²SCAN the spin moments within atomic spheres are Tl −0.18, Fe 3.65, Br 0.08, Cl 0.21 μB. This calculation leaves out the U, so its moments and gap differ from the ground state's. Without spin–orbit coupling, and on a rough k-mesh, the gap is about 0.4 eV.", "The easy axis is c. Spins at right angles to it, along a, cost 0.60 meV per magnetic atom more, so K = 0.51 MJ/m³.", "In meV per magnetic atom, the energy along a less that along c is made of +0.59 from spin–orbit coupling in second variation and +0.01 from the dipolar fields between the atoms (without a sample's shape). Half the change in each element's spin–orbit energy is Tl −0.01, Fe +0.41, Br +0.34, Cl −0.18. That splits what two elements cause together equally between them, and would add up to the first part if second order were exact.", "Orbital moments are means over a site's atoms, projected on orthogonalised (Löwdin) atomic orbitals, in second variation, and positive where parallel to the atom's spin.", "The dipolar part is summed over the spin density of the run without spin–orbit coupling. It leaves out each atom's field on itself, taking an atom to be all the points that lie nearest to it.", "In its projected form, r²SCAN sees the spin density only along the direction that is being tested, so a tilt of the spins away from that direction has no exchange field.", "The finest k-mesh has 384 points, with a smearing of 0.05 eV. The directions are compared by their free energies at that smearing. The PAW data and the cutoff, of 561 eV, are the defaults of the DFT code."]}, "run_times": {"this_property": ["r²SCAN single point (11 atoms, 48 k-points, spin-polarised): 11 s on 4 vCPUs (Intel Xeon).", "NumPy and SciPy, dipolar sum over the spin density: 10 s on 4 vCPUs (Intel Xeon).", "r²SCAN single point with force-theorem magnetic anisotropy, continued from the converged state (11 atoms, 48 k-points, 384-point k-mesh for the non-self-consistent bands, spin-polarised): 80 s on 4 vCPUs (Intel Xeon).", "Together these used 6.7 vCPU-minutes."]}}